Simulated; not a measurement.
{"formula": "BaYZn3GaO7", "space_group": "P6_3mc", "property": "pair of antisites", "of": {"defect": "two of Ba, Ga, Y and Zn on each other's sites", "charge": 0}, "method": {"name": "r²SCAN supercell, relaxed in a fixed cell", "program": "dft", "known_error": "It wasn't checked against measurement; in our tests larger cells changed it by up to 0.52 eV, and may change it by more where the two atoms aren't neighbours or leave their sites."}, "notes": ["Only the neutral defect was calculated, though in a crystal with a gap a charged one may cost less.", "The remaining notes are on the crystal's structure and ground state.", "The gap in r²SCAN is typically 20 to 30% too narrow, by our tests."], "values": {"energy_to_exchange_two_nearby_atoms_eV": null}, "structure": {"cell": {"a": 6.336, "c": 10.304}, "sites": [["Ba", "2b", "1/3", "2/3", 0], ["Y", "2b", "1/3", "2/3", 0.3488], ["Zn", "6c", 0.1708, 0.8292, 0.6643], ["Ga", "2a", 0, 0, 0.4137], ["O", "2a", 0, 0, 0.2326], ["O", "6c", 0.1588, 0.8412, 0.4719], ["O", "6c", 0.4929, 0.5071, 0.2144]], "relaxed_in": "r²SCAN", "starting_structure": "a calculated one from the Materials Project"}, "ground_state": {"method": "r²SCAN", "program": "dft", "energy_above_hull_meV_per_atom": 0, "magnetic_order": "none"}, "notes_on_the_results": {"notes": ["Its energy isn't settled. Of the 26 atoms over 5.4 Å away, it moves 3 by more than the 0.5 Å that is allowed. The largest such move is O's 0.55 Å, so the supercell may be too small for it, or the crystal unstable. The crystal itself has a lower form, into which the defect lets it relax. With both atoms back on their own sites, the supercell of 78 atoms relaxes to 5 meV per atom under the crystal, or 0.36 eV in all. There O has moved furthest, by 0.55 Å, and to within 0.1 Å the space group is P31m. In a supercell of 78 atoms that repeats every 10.3 Å, the calculation gave 0.22 eV for the exchange of Ga–Zn (3.18 Å). The swap is set against the supercell relaxed without it, which lies 0.36 eV under the undistorted crystal. A lone swap's energy in this crystal may be very different, so nothing here counts as a value. A learned potential (PET-OMat) finds the crystal itself ready to distort, as DFT does, so DFT started from the undistorted crystal. Other minima weren't looked for, and one may be lower."]}, "run_times": {"this_property": ["The learned potential PET-OMat, relaxations of a supercell with an antisite pair (78 atoms, 9 defect positions): 55 s on 16 vCPUs (AMD EPYC).", "r²SCAN relaxation in a fixed cell, 10 runs (78 atoms, 2×2×2 k-mesh): from 36 s (9 steps) to 1.9 min (16 steps) on 16 vCPUs (Intel Xeon), summing to 10 min.", "r²SCAN single point, 20 runs (78 atoms): from 23 s (2×2×2 k-mesh, spin-polarised) to 69 s (3×3×3 k-mesh) on 16 vCPUs (Intel Xeon), summing to 13 min.", "r²SCAN single point, 2 runs (26 atoms): 12 s (24 k-points) and 22 s (81 k-points) on 4 vCPUs (Intel Xeon).", "Together these used 6.5 vCPU-hours.", "Its runs, timed or not, include those on the perfect crystal."]}}